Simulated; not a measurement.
{"formula": "CsHg2AlSe4", "space_group": "I222", "property": "Bader charges", "method": {"name": "r²SCAN+rVV10, with Bader's analysis of the density", "program": "our DFT code", "known_error": "In our tests on over 100 crystals, our DFT code's and VASP's mean charges of an element differed by 0.01 e in the median, and by about 0.3 e at most, in perchlorates, where our DFT code's match a calculation with all the electrons."}, "notes": ["A Bader charge is not an oxidation state: in a salt it's usually smaller, and in an alloy it also counts how the atoms share the space.", "Our own script averages the atoms' charges, and gives any maximum of the density on a bond between two like atoms of a non-metal or metalloid to those atoms.", "The values leave out spin–orbit coupling.", "The remaining notes are on the crystal's structure and ground state.", "The gap in r²SCAN+rVV10 is typically 20 to 30% too narrow, by our tests."], "values": {"mean_charges_e": {"Cs": 0.8, "Hg": 0.37, "Al": 2.22, "Se": -0.94}, "mean_basin_volumes_Å3": {"Cs": 36.9, "Hg": 27.9, "Al": 6.3, "Se": 37.0}}, "structure": {"cell": {"a": 6.664, "b": 8.314, "c": 9.054}, "sites": [["Cs", "2a", 0, 0, 0], ["Hg", "4j", 0, 0.5, 0.1734], ["Al", "2c", 0, 0, 0.5], ["Se", "8k", 0.1998, 0.1752, 0.3483]], "relaxed_in": "r²SCAN+rVV10", "starting_structure": "a calculated one from the Alexandria database"}, "ground_state": {"method": "r²SCAN+rVV10", "program": "our DFT code", "energy_above_hull_meV_per_atom": 28, "magnetic_order": "none"}, "run_times": {"this_property": ["Our DFT code, r²SCAN+rVV10 single point with Bader charges (8 atoms, 144 k-points): 34 s on 4 vCPUs (Intel Xeon)."]}}